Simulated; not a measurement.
{"formula": "Cu4AuZn8", "space_group": "I4/mmm", "property": "electric field gradients and quadrupole couplings", "method": {"name": "r²SCAN", "program": "dft", "known_error": "These runs use's own PAW data, which differ from the ground state's."}, "notes": ["The gradients are for atoms at rest. Vzz is the tensor's principal value of largest size. A coupling is the size of eQVzz/h, for the isotope's tabulated quadrupole moment Q (Stone, IAEA, INDC(NDS)-0833, 2021). A site's number counts its element's sites in the structure's order.", "Spin–orbit coupling is left out, which can move the gradients at and beside Au. In our tests it moved some heavy elements' by next to nothing, and Bi's in Bi₂Se₃ by over half."], "caution": "Some of these results are doubtful; see the notes after them.", "values": {"sites": {"Cu": {"Vzz_1e21_V_per_m2": -3.95, "asymmetry": 0.31, "isotope": "63Cu", "quadrupole_coupling_size_MHz": 21.0, "highest_NQR_line_MHz": 10.7}, "Au": {"Vzz_1e21_V_per_m2": -1.38, "asymmetry": 0.0, "Vzz_axis": "along c", "isotope": "197Au", "quadrupole_coupling_size_MHz": 18.2, "highest_NQR_line_MHz": 9.12}, "Zn1": {"Vzz_1e21_V_per_m2": -4.7, "asymmetry": 0.42, "isotope": "67Zn", "quadrupole_coupling_size_MHz": 13.9, "highest_NQR_line_MHz": 4.03}, "Zn2": {"Vzz_1e21_V_per_m2": -7.16, "asymmetry": 0.31, "isotope": "67Zn", "quadrupole_coupling_size_MHz": 21.1, "highest_NQR_line_MHz": 6.22}}}, "structure": {"cell": {"a": 8.484, "c": 4.932}, "sites": [["Cu", "8f", 0.25, 0.25, 0.25], ["Au", "2a", 0, 0, 0], ["Zn", "8i", 0.3371, 0, 0], ["Zn", "8j", 0.2847, 0.5, 0]], "relaxed_in": "r²SCAN", "starting_structure": "a calculated one from the Alexandria database"}, "ground_state": {"method": "r²SCAN", "program": "dft", "energy_above_hull_meV_per_atom": 63, "magnetic_order": "none"}, "notes_on_the_results": {"notes": ["At Au, a coarser mesh of k-points changes the gradient by 23%.", "By Löwdin's projections in the DFT code, Au's d orbitals hold 9.80 electrons, and dxy + dx²−y² − (dxz + dyz)/2 − dz² is 0.00, with z along the axis of Vzz. These counts move charge from anions to cations, so they compare only between sites with like neighbours, and to about 0.03 electron. A positive imbalance makes Vzz more positive, but uneven p orbitals, which aren't counted, often outweigh it.", "The gradient at Au is less sure than the known error says. Those of linear gold(I) were 11 to 38% too small, and those of square-planar gold(III) up to 1.9 mm/s off, most of all where the measured one is near zero.", "At Cu, Zn1 and Zn2, a coarser mesh of k-points may change the gradient by up to a quarter, or by 0.04 × 10²¹ V/m² where it is small."]}, "run_times": {"this_property": ["r²SCAN single point with electric field gradients (13 atoms, 1,215 k-points): 38 s on 4 vCPUs (Intel Xeon).", "r²SCAN single point with electric field gradients on a coarser k-mesh as a check (13 atoms, 500 k-points): 18 s on 4 vCPUs (Intel Xeon).", "r²SCAN single point (13 atoms, 500 k-points): 84 s on 4 vCPUs (Intel Xeon).", "Together these used 9.3 vCPU-minutes."]}}